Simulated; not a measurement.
{"formula": "K2C2", "space_group": "I4_1/acd", "property": "band gap", "method": {"name": "HSE06, without phonons or spin–orbit coupling, but for the values that name the coupling", "program": "dft", "known_error": "In our tests on crystals other than halides to which it gave 4 to 6 eV, HSE06 missed 14 measured band gaps by 0.4 eV on average, nearly always too narrow, and 28 edges of absorption by as much, either way."}, "notes": ["Coordinates of k are in the reciprocal axes of the conventional cell."], "values": {"band_gap_eV": 4.52, "gap_type": "indirect, but nearly direct", "valence_top_at": "Γ", "conduction_bottom_at": "zone-boundary point k = (0, 0, 1)", "least_direct_gap_eV": 4.54, "least_direct_gap_at": "zone-boundary point k = (0, 0, 1)", "band_gap_with_spin_orbit_eV": 4.52}, "structure": {"origin_choice": 2, "cell": {"a": 7.609, "c": 14.548}, "sites": [["K", "16e", 0.1914, 0, 0.25], ["C", "16f", 0.0584, 0.3084, 0.125]], "relaxed_in": "r²SCAN", "starting_structure": "a calculated one from the Materials Project"}, "ground_state": {"method": "r²SCAN", "program": "dft", "energy_above_hull_meV_per_atom": 164, "band_gap_eV": 3.52, "magnetic_order": "none"}, "notes_on_the_results": {"notes": ["Spin–orbit coupling doesn't change the gap in r²SCAN on this structure, and so is taken not to change HSE06's."]}, "run_times": {"this_property": ["HSE06 single point with band energies (16 atoms, 16 k-points, bands at 3 k-points): 11 s on 16 vCPUs (AMD EPYC).", "r²SCAN+SOC single point with band energies (16 atoms, 3×3×3 k-mesh, with a search for the band edges over many further k-points): 8 s on 16 vCPUs (AMD EPYC).", "Together these used 5.1 vCPU-minutes.", "Of these, the runs added for a study of the band edges with spin–orbit coupling (methods run: r²SCAN+SOC) used 2.1 vCPU-minutes.", "A calculation may also rest on runs that weren't added for it."]}}